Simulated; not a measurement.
{"formula": "SrPtSb", "space_group": "P-6m2", "property": "core-level binding energy in X-ray photoemission", "of": {"line": "Sr 3d5/2"}, "method": {"name": "HSE06 without the valence electrons' spin–orbit coupling, with a core electron lifted to the Fermi level on one atom in a supercell of 54 atoms, and the valence electrons relaxed (ΔSCF)", "program": "dft", "known_error": "In our tests without moments, this calculation in HSE06 put 15 measured lines of elements past Ti too low by 0.4 to 2.8 eV, so only differences between one element's crystals should be set against measurements."}, "notes": ["The energies are the calculation's own, with no measured line to set their scale. In the supercell, the DFT code's search for a lower state of the electrons was off. Satellites, vibrations and surfaces are left out.", "The remaining notes are on the crystal's structure and ground state.", "A real form can lie above another if it is made at high pressure or temperature. DFT can also misrank two forms, as r²SCAN puts rutile above anatase, and hcp Co above bcc."], "values": {"binding_energy_from_the_fermi_level_eV": 131.95, "counted_from": "the Fermi level"}, "structure": {"cell": {"a": 4.514, "c": 4.512}, "sites": [["Sr", "1a", 0, 0, 0], ["Pt", "1d", "1/3", "2/3", 0.5], ["Sb", "1f", "2/3", "1/3", 0.5]], "relaxed_in": "r²SCAN+rVV10", "starting_structure": "a calculated one from the Materials Project"}, "ground_state": {"method": "r²SCAN+rVV10", "program": "dft", "energy_above_hull_meV_per_atom": 6, "magnetic_order": "none"}, "notes_on_the_results": {"notes": ["The same calculation in plain r²SCAN gives 133.47 eV. Part of that difference is the core's own, and alike in all of the element's crystals.", "The remaining notes are on the crystal's structure and ground state.", "The crystal lies 6 meV per atom above another structure of this formula, one from Alexandria in space group I4_1md."]}, "run_times": {"this_property": ["HSE06 single point (3 atoms, 486 k-points): 42 s on 16 vCPUs (Intel Xeon).", "HSE06 ΔSCF core-level binding energy from a ground state and a spin-polarised core-hole run (54 atoms, 3×3×3 k-mesh): 3.2 h on 32 vCPUs (AMD EPYC).", "r²SCAN+rVV10 single point (3 atoms, 486 k-points): 26 s on 4 vCPUs (Intel Xeon).", "r²SCAN single point (3 atoms, 486 k-points): 30 s on 4 vCPUs (Intel Xeon).", "r²SCAN ΔSCF core-level binding energy from a ground state and a spin-polarised core-hole run (54 atoms, 3×3×3 k-mesh): 11 min on 16 vCPUs (AMD EPYC).", "Together these used 106 vCPU-hours."]}}